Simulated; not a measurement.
{"formula": "Tl12O5Se", "space_group": "C2/m", "property": "orbital make-up of the electronic states", "method": {"name": "r²SCAN+rVV10, with Löwdin's projections of the states", "program": "our DFT code", "known_error": "In our tests on 61 crystals, our DFT code and VASP agreed within 0.05 eV on a centre and 1 point on a share nine times in ten, but another choice of orbitals often changes a share by 10 to 60% of itself, and typically moves a centre by 0.1 eV, or by 0.3 for an early metal's d and 0.7 for a metal's p."}, "notes": ["Our DFT code projects the states on free atoms' orbitals, made orthogonal by Löwdin's method, and our own script averages over energy, so counts and shares are approximate.", "A shell's centre is the mean energy of the middle 80% of its filled states, over all its element's atoms, and its marks are the means around their 10% and 90% points. Its count includes its share of the bonds, so a formally empty shell has one too.", "What a shell has below the lowest energy that is counted, as in the 2s bands of N, O and F, is left out, so its count can be short.", "Energies are from the valence-band top, and states are counted down to −12 eV, or −17 for Tl 6s. A shell may have gaps between its marks, so its centre is a mean and needn't be a level. Weight in a distant band can pull a mark far out, and the centre too.", "The shares of the highest filled and the lowest empty state are means over any states that are degenerate with them. Those within 0.3 eV can differ, since a flatter band nearby can outweigh that state.", "The rest of the states lies in shells that aren't named, such as most elements' outer s, or in no orbital, as between the atoms.", "These states are calculated without spin–orbit coupling, which would split Se 4p and Tl 6p.", "The remaining notes are on the crystal's structure and ground state.", "Without spin–orbit coupling, a narrow gap in r²SCAN+rVV10 of a compound of Sb, Te, Hg or Tl can be too wide as well as too narrow."], "structure": {"cell": {"a": 6.287, "b": 10.891, "c": 12.846, "beta": 99.4}, "sites": [["Tl", "4i", 0.1538, 0, 0.6276], ["Tl", "4i", 0.3735, 0, 0.1178], ["Tl", "8j", 0.129, 0.1664, 0.8863], ["Tl", "8j", 0.2373, 0.3054, 0.6276], ["O", "2a", 0, 0, 0], ["O", "4g", 0, 0.3398, 0], ["O", "4h", 0, 0.1659, 0.5], ["Se", "2d", 0, 0.5, 0.5]], "relaxed_in": "r²SCAN+rVV10", "starting_structure": "a calculated one from the Alexandria database"}, "values": {"filled_shells": {"Tl 6s": {"electrons_per_atom": 1.6, "centre_eV": -4.42, "lower_mark_eV": -6.6, "upper_mark_eV": -0.8}, "Tl 6p": {"electrons_per_atom": 1.0, "centre_eV": -3.19, "lower_mark_eV": -6.9, "upper_mark_eV": -0.8}, "O 2p": {"electrons_per_atom": 4.9, "centre_eV": -2.42, "lower_mark_eV": -5.7, "upper_mark_eV": -0.8}, "Se 4p": {"electrons_per_atom": 4.5, "centre_eV": -2.28, "lower_mark_eV": -6.0, "upper_mark_eV": -0.6}}, "shares_within_0.3_eV_of_the_valence_band_top_percent": {"O 2p": 42, "Tl 6s": 31, "Tl 6p": 14, "Se 4p": 12, "the rest": 2}, "shares_within_0.3_eV_of_the_conduction_band_bottom_percent": {"Tl 6p": 75, "Tl 6s": 8, "O 2p": 4, "Se 4p": 1, "the rest": 12}, "shares_of_the_highest_filled_state_percent": {"O 2p": 53, "Tl 6s": 27, "Se 4p": 9, "Tl 6p": 9, "the rest": 1}, "shares_of_the_lowest_empty_state_percent": {"Tl 6p": 79, "Tl 6s": 8, "O 2p": 2, "the rest": 12}}, "ground_state": {"method": "r²SCAN+rVV10", "program": "our DFT code", "energy_above_hull_meV_per_atom": 27, "magnetic_order": "none"}, "run_times": {"this_property": ["Our DFT code, r²SCAN+rVV10 single point with density of states (18 atoms, 108 k-points, 605-point k-mesh for the density of states): 89 s on 16 vCPUs (Intel Xeon)."]}}